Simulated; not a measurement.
{"property": "core-level binding energies and their shifts (XPS)", "surface": "amorphous HfO₂ with 6.7 OH per nm²", "species": "Si(OEt)4 (tetraethoxysilane), adsorbed whole. 2 of its O are each bonded to 1 Hf of the surface; its Si is bonded to 1 O of the surface. Within the slab 2 Hf–O bonds opened and 3 Hf–O bonds formed.", "structure_from": "r²SCAN+rVV10 in our DFT code relaxed it, after a search with a learned potential. It's the lowest structure found in which the adsorbate stays whole, and its reactions, which may lead lower, weren't searched for. In that functional it lies at -1.88 eV from the clean slab and the free adsorbate.", "series": ["Core levels after adsorption of the compounds SiX4 on amorphous HfO₂ with 6.7 OH per nm², changing the ligands", "Core levels after adsorption of Si(OEt)4 on hydroxylated amorphous oxides, changing the oxide", "Core levels after adsorption of Si(OEt)4 on hydroxylated HfO₂, changing its form and face"], "slab": "The slab was cut from a glass that the learned potential PET-MAD-S 1.6 quenched from the melt, and that r²SCAN+rVV10 relaxed to zero stress. Its lower part is held, and carries three split water molecules. That potential placed the water, and annealed the slab, and r²SCAN+rVV10 then chose among several forms. Here its cell has 67 O, 28 Hf, 34 H, Si and 8 C in all, on 1.19 nm², which makes 0.84 of the added species per nm². This is one patch of 1.2 nm² of one glass, whose sites differ from each other and from other patches'.", "definition": "A binding energy is the energy that takes one electron out of that atom's core shell, with the other electrons relaxed and the nuclei held, as in the main line of an X-ray photoelectron spectrum (XPS). It counts from the clean face's vacuum level, with the substrate's own lines held where they are on the clean face, as spectra are aligned in practice. A measured spectrum counts from the sample's Fermi level, and so lies several eV lower, so it's the distances between the lines here, the substrate's included, that compare with one. A shift is this line less the other, so that a positive one is a higher binding energy. Its initial-state part is the change in the depth of the shell's Kohn–Sham level without a hole, and its final-state part is the rest, which is negative where the hole is better screened. Satellites, multiplets and vibrations are left out.", "method": "Plane-wave PAW DFT in VASP 6.6.1, in r²SCAN, HSE06 and PBEsol, all on that one structure, with a cutoff of 450 eV, real-space projectors, Gaussian smearing of 0.05 eV, the Γ point, and the Coulomb kernel cut off across the vacuum. The PAW files are O, Hf_sv_GW, H, Si_GW and C. Each energy is the difference of two self-consistent total energies, with and without the hole (ΔSCF). The hole is spherical and has no spin, and the rest of the core is frozen. The runs have no spin. The electron leaves the slab. Our own classical correction turns the thin slab, with a hole in every cell, into a thick solid with one hole. It treats the hole as a charge in a layered dielectric (after Komsa and Pasquarello, Phys. Rev. Lett. 110, 095505, 2013), whose permittivity is the slab's own answer to a field in r²SCAN. With a hole the bands' fillings are held, with few or no empty bands, so VASP's warnings of too few bands and of their order are expected. The energy is minimised until a step gains under 3 meV, or for at most 16 steps (twice, if those still gain over 30), in PBEsol from the ground state's orbitals, and then in each other functional from the last one's. That aims at the state which grows out of the ground state, though where the hole pulls an empty level down, electrons can drift into it. Charges are Bader's, from critic2, and count the hole's own. They're only a rough guide to a shift, since a hole makes its atom's basin swell, and the border between two atoms of one element moves easily. So a species' gain of Bader electrons overstates what the hole draws from the slab, most of all where its atom is bonded to the surface. A bond here is a distance within about 0.4 Å of the sum of two covalent radii.", "scale": "The calculation gives only differences, so each functional is made to match one measured line of each element, which no shift depends on: Si 2p3/2 at 107.1 eV in SiH4 gas (our estimate from the 107.3 eV that Ozaki et al., 2016 give for Si 2p, which we take for the doublet's centre); O 1s at 539.9 eV in H2O gas (as given by Ozaki et al., 2016); C 1s at 290.84 eV in CH4 gas (as given by Wang and Chong, 2025); Hf 4f7/2 at 14.2 eV from the Fermi level in hafnium (as given by the X-Ray Data Booklet), with HSE06 made to match r²SCAN on HfCl4 gas instead. ", "known_errors": "Our lab check was on OH, water and small molecules on oxides, half of them on TiO₂. r²SCAN missed 14 measured shifts between two lines of one element in one sample by 0.30 eV on average, or 11% of their mean size (HSE06 by 0.31 eV and PBEsol by 0.29 eV), and by 1.1 at most, and had the right sign in 14 of the 14 of 0.2 eV or more. It missed 4 distances between lines of unlike elements by 0.34 eV on average, or 0.16% (HSE06 by 0.26 eV and PBEsol by 0.53 eV), and by 0.5 at most. That met our own marks. It had no case like this one, with such a species on this sort of substrate, so these values' errors may be larger. A transition metal's own line in a compound is less sure: r²SCAN missed 6 measured shifts of Ti, Cr, Fe and Co between gases by 0.45 eV on average, or 18% (HSE06 by 0.30 eV). The scale of Hf is set in a metallic crystal, and carries over to other materials less well. On such scales r²SCAN's binding energies of gases were off from measurements by -0.1 to +0.1 eV for Sn, -1.2 to -0.3 eV for Ti, -1.1 to -0.3 eV for Cr, +0.3 to +0.4 eV for Fe and +0.2 to +0.9 eV for Co (at most 0.3%), and no other element was tested. A distance between such a line and another element's has that error too, and shifts between like compounds should be surer. On the molecules by which we chose the PAW files, r²SCAN's shifts differed on average from those of all-electron PySCF, whose whole core relaxes, by 0.18 eV for Si (7%; 6 molecules; 0.11 eV in the final-state part alone), 0.03 eV for O (2%; 8 molecules; 0.05 eV in the final-state part alone), 0.05 eV for C (1%; 10 molecules; 0.03 eV in the final-state part alone) and 0.04 eV for Hf (2%; 3 molecules; 0.25 eV in the final-state part alone). In tests on a few insulators and semiconductors, a line moved by 0.03 eV on average and 0.16 at most with the holes twice as far apart, at the same coverage (21 holes, in PBEsol); by 0.03 eV on average and 0.10 at most with a thicker slab (9 holes, in PBEsol); by 0.01 eV on average and 0.08 at most with a finer k-mesh (15 holes, in PBEsol); by 0.03 eV on average and 0.13 at most with a cutoff of 600 eV and exact projectors (9 holes, in r²SCAN). Between our thin slabs of one compound, the distance of the substrate's own lines from each other varies by up to about 0.4 eV (0.7 in SrTiO₃). No shift of a surface species from a free molecule was checked against measurements, and such a one also has the error of the face's vacuum level. The lines are for this coverage, and include the field of the species in the other cells. In three PBEsol tests outside metals, a quarter of the coverage moved a line by 0.14 to 0.37 eV, or 14 to 27% of the species' change to the vacuum level. A line also depends on its structure: bonds 0.02 Å shorter moved one molecule's Hf 4f by 0.22 eV.", "not_calculated": "The lines of 2 further sorts of atom in or beside the species.", "substrate": {"about": "Its own lines are of a hole on one atom near the clean slab's middle, which is only 6 Å under its outermost atoms, moved by their initial-state shifts to the mean of that element's atoms there.", "binding_energy_eV": {"Hf 4f7/2": {"r²SCAN": 20.53, "HSE06": 20.5, "PBEsol": 20.19}, "O 1s": {"r²SCAN": 534.35, "HSE06": 534.35, "PBEsol": 534.51}}, "standard_deviation_of_those_atoms'_levels_in_r²SCAN_eV": {"Hf": 0.2, "O": 0.3}, "electronic_permittivity_in_the_slab's_middle_in_r²SCAN": 4.4, "change_of_the_vacuum_level_from_the_clean_face's_in_r²SCAN_eV": -0.4}, "lines": [{"line": "Si 2p3/2", "atom": "Si1", "which_is": "Si in Si(OEt)4, bonded to 4 O, and to O of the surface", "atoms_like_it_with_itself": 1, "bond_lengths_ang": {"O": [1.64, 1.68, 1.72, 1.72], "surface O": [1.88]}, "height_over_the_clean_face's_outermost_heavy_atom_ang": -0.1, "binding_energy_eV": {"r²SCAN": 107.6, "HSE06": 107.68, "PBEsol": 107.31}, "shifts": [{"from": "free Si(OEt)4's Si bonded to 4 O", "eV": {"r²SCAN": 0.1, "HSE06": 0.13, "PBEsol": -0.05}, "initial-state_part_in_r²SCAN_eV": 1.3, "final-state_part_in_r²SCAN_eV": -1.2}], "in_r²SCAN": {"bader_charge_without_and_with_the_hole_e": [3.21, 3.35], "species'_gain_of_bader_electrons_with_the_hole": 0.23, "correction_for_the_hole's_images_already_included_eV": 2.95}}, {"line": "O 1s", "atom": "O2", "which_is": "O in Si(OEt)4, bonded to C and Si, and to Hf of the surface", "atoms_like_it_with_itself": 2, "bond_lengths_ang": {"C": [1.45], "Si": [1.72], "surface Hf": [2.33]}, "height_over_the_clean_face's_outermost_heavy_atom_ang": -0.3, "binding_energy_eV": {"r²SCAN": 537.27, "HSE06": 537.29, "PBEsol": 537.29}, "shifts": [{"from": "the substrate's own line", "eV": {"r²SCAN": 2.92, "HSE06": 2.94, "PBEsol": 2.78}, "initial-state_part_in_r²SCAN_eV": 1.93, "final-state_part_in_r²SCAN_eV": 0.99}, {"from": "free Si(OEt)4's O bonded to C and Si", "eV": {"r²SCAN": -0.29, "HSE06": -0.26, "PBEsol": -0.37}, "initial-state_part_in_r²SCAN_eV": 1.12, "final-state_part_in_r²SCAN_eV": -1.41}], "in_r²SCAN": {"bader_charge_without_and_with_the_hole_e": [-1.38, -0.81], "species'_gain_of_bader_electrons_with_the_hole": 0.15, "range_of_the_like_atoms'_initial-state_shifts_from_this_one_eV": [0.0, 0.11], "correction_for_the_hole's_images_already_included_eV": 2.94}}, {"line": "C 1s", "atom": "C3", "which_is": "C in Si(OEt)4, bonded to 2 H, O and C", "atoms_like_it_with_itself": 4, "bond_lengths_ang": {"H": [1.09, 1.09], "O": [1.45], "C": [1.51]}, "height_over_the_clean_face's_outermost_heavy_atom_ang": 0.8, "binding_energy_eV": {"r²SCAN": 291.13, "HSE06": 291.21, "PBEsol": 291.04}, "shifts": [{"from": "free Si(OEt)4's C bonded to 2 H, O and C", "eV": {"r²SCAN": -0.87, "HSE06": -0.83, "PBEsol": -0.95}, "initial-state_part_in_r²SCAN_eV": 0.29, "final-state_part_in_r²SCAN_eV": -1.16}], "in_r²SCAN": {"bader_charge_without_and_with_the_hole_e": [0.46, -0.62], "species'_gain_of_bader_electrons_with_the_hole": 0.13, "range_of_the_like_atoms'_initial-state_shifts_from_this_one_eV": [-0.09, 0.27], "correction_for_the_hole's_images_already_included_eV": 3.02}}, {"line": "O 1s", "atom": "O4", "which_is": "O in Si(OEt)4, bonded to C and Si", "atoms_like_it_with_itself": 1, "bond_lengths_ang": {"C": [1.41], "Si": [1.68]}, "height_over_the_clean_face's_outermost_heavy_atom_ang": 1.2, "binding_energy_eV": {"r²SCAN": 536.44, "HSE06": 536.45, "PBEsol": 536.52}, "shifts": [{"from": "the substrate's own line", "eV": {"r²SCAN": 2.09, "HSE06": 2.1, "PBEsol": 2.01}, "initial-state_part_in_r²SCAN_eV": 0.63, "final-state_part_in_r²SCAN_eV": 1.46}, {"from": "free Si(OEt)4's O bonded to C and Si", "eV": {"r²SCAN": -1.12, "HSE06": -1.09, "PBEsol": -1.14}, "initial-state_part_in_r²SCAN_eV": -0.18, "final-state_part_in_r²SCAN_eV": -0.94}], "in_r²SCAN": {"bader_charge_without_and_with_the_hole_e": [-1.37, -0.78], "species'_gain_of_bader_electrons_with_the_hole": 0.11, "correction_for_the_hole's_images_already_included_eV": 3.14}}, {"line": "O 1s", "atom": "O5", "which_is": "O in Si(OEt)4, bonded to C and Si", "atoms_like_it_with_itself": 1, "bond_lengths_ang": {"C": [1.42], "Si": [1.64]}, "height_over_the_clean_face's_outermost_heavy_atom_ang": 0.6, "binding_energy_eV": {"r²SCAN": 536.8, "HSE06": 536.81, "PBEsol": 536.83}, "shifts": [{"from": "the substrate's own line", "eV": {"r²SCAN": 2.46, "HSE06": 2.47, "PBEsol": 2.32}, "initial-state_part_in_r²SCAN_eV": 1.07, "final-state_part_in_r²SCAN_eV": 1.39}, {"from": "free Si(OEt)4's O bonded to C and Si", "eV": {"r²SCAN": -0.75, "HSE06": -0.73, "PBEsol": -0.83}, "initial-state_part_in_r²SCAN_eV": 0.26, "final-state_part_in_r²SCAN_eV": -1.01}], "in_r²SCAN": {"bader_charge_without_and_with_the_hole_e": [-1.4, -0.79], "species'_gain_of_bader_electrons_with_the_hole": 0.11, "correction_for_the_hole's_images_already_included_eV": 3.01}}, {"line": "C 1s", "atom": "C6", "which_is": "C in Si(OEt)4, bonded to 3 H and C", "atoms_like_it_with_itself": 4, "bond_lengths_ang": {"H": [1.09, 1.09, 1.09], "C": [1.51]}, "height_over_the_clean_face's_outermost_heavy_atom_ang": 1.2, "binding_energy_eV": {"r²SCAN": 289.69, "HSE06": 289.75, "PBEsol": 289.64}, "shifts": [{"from": "free Si(OEt)4's C bonded to 3 H and C", "eV": {"r²SCAN": -0.74, "HSE06": -0.7, "PBEsol": -0.81}, "initial-state_part_in_r²SCAN_eV": 0.32, "final-state_part_in_r²SCAN_eV": -1.06}], "in_r²SCAN": {"bader_charge_without_and_with_the_hole_e": [-0.06, -1.14], "species'_gain_of_bader_electrons_with_the_hole": 0.09, "range_of_the_like_atoms'_initial-state_shifts_from_this_one_eV": [-0.07, 0.32], "correction_for_the_hole's_images_already_included_eV": 3.08}}, {"line": "Hf 4f7/2", "atom": "Hf7", "which_is": "surface Hf bonded to 6 O, and to O of the species", "atoms_like_it_with_itself": 1, "bond_lengths_ang": {"O": [1.98, 2.04, 2.08, 2.2, 2.21, 2.39], "species O": [2.25]}, "height_over_the_clean_face's_outermost_heavy_atom_ang": -3.3, "binding_energy_eV": {"r²SCAN": 20.99, "HSE06": 21.0, "PBEsol": 20.62}, "shifts": [{"from": "the substrate's own line", "eV": {"r²SCAN": 0.46, "HSE06": 0.5, "PBEsol": 0.43}, "initial-state_part_in_r²SCAN_eV": 0.42, "final-state_part_in_r²SCAN_eV": 0.04}], "in_r²SCAN": {"bader_charge_without_and_with_the_hole_e": [2.65, 2.79], "correction_for_the_hole's_images_already_included_eV": 2.58}}, {"line": "O 1s", "atom": "O8", "which_is": "surface O bonded to H and 2 Hf, and to Si of the species", "atoms_like_it_with_itself": 1, "bond_lengths_ang": {"H": [0.97], "Hf": [2.21, 2.58], "species Si": [1.88]}, "height_over_the_clean_face's_outermost_heavy_atom_ang": -1.8, "binding_energy_eV": {"r²SCAN": 537.27, "HSE06": 537.28, "PBEsol": 537.23}, "shifts": [{"from": "the substrate's own line", "eV": {"r²SCAN": 2.92, "HSE06": 2.93, "PBEsol": 2.72}, "initial-state_part_in_r²SCAN_eV": 1.84, "final-state_part_in_r²SCAN_eV": 1.08}], "in_r²SCAN": {"bader_charge_without_and_with_the_hole_e": [-1.4, -0.92], "correction_for_the_hole's_images_already_included_eV": 2.75}}, {"line": "Hf 4f7/2", "atom": "Hf9", "which_is": "surface Hf bonded to 7 O, and to O of the species", "atoms_like_it_with_itself": 1, "bond_lengths_ang": {"O": "2.02 to 2.58", "species O": [2.33]}, "height_over_the_clean_face's_outermost_heavy_atom_ang": -2.5, "binding_energy_eV": {"r²SCAN": 21.09, "HSE06": 21.11, "PBEsol": 20.69}, "shifts": [{"from": "the substrate's own line", "eV": {"r²SCAN": 0.56, "HSE06": 0.61, "PBEsol": 0.5}, "initial-state_part_in_r²SCAN_eV": 0.48, "final-state_part_in_r²SCAN_eV": 0.08}], "in_r²SCAN": {"bader_charge_without_and_with_the_hole_e": [2.67, 2.82], "correction_for_the_hole's_images_already_included_eV": 2.64}}, {"line": "O 1s", "atom": "O10", "which_is": "surface O bonded to 3 Hf", "atoms_like_it_with_itself": 1, "bond_lengths_ang": {"Hf": [2.02, 2.02, 2.12]}, "height_over_the_clean_face's_outermost_heavy_atom_ang": -3.9, "binding_energy_eV": {"r²SCAN": 534.11, "HSE06": 534.1, "PBEsol": 534.27}, "shifts": [{"from": "the substrate's own line", "eV": {"r²SCAN": -0.24, "HSE06": -0.25, "PBEsol": -0.24}, "initial-state_part_in_r²SCAN_eV": -0.33, "final-state_part_in_r²SCAN_eV": 0.09}], "in_r²SCAN": {"bader_charge_without_and_with_the_hole_e": [-1.25, -0.77], "correction_for_the_hole's_images_already_included_eV": 2.56}}], "agreement_of_the_functionals": {"shifts_whose_sign_they_agree_on": 12, "shifts_whose_sign_they_disagree_on": 0, "other_shifts_within_0.1_eV_of_zero_in_one_or_more": 1, "their_mean_span": "0.11 eV, or 9% of the shifts' mean size"}, "clean_face's_top_atoms'_binding_energies_in_r²SCAN_eV": ["O bonded to H and 2 Hf, 2.6 Å deep: 535.39", "O bonded to H and 2 Hf, 1.3 Å deep: 536.52", "Hf bonded to 6 O, 3.3 Å deep: 20.79", "O bonded to H and Hf, 1.5 Å deep: 535.20", "Hf bonded to 7 O, 3.3 Å deep: 20.74", "O bonded to 3 Hf, 3.4 Å deep: 534.43", "O bonded to 4 Hf, 3.5 Å deep: 533.94", "O bonded to 4 Hf, 3.2 Å deep: 534.44"], "structure": {"about": "In Å, with z along the outward normal. The atoms with lines are numbered, and the rest of the species and the slab's nearest atoms follow.", "cell_ang": [[11.045, 0.0, 0.0], [-0.301, 10.819, 0.0], [0.0, 0.0, 27.0]], "atoms": ["Si1 0.00 0.00 0.00", "O2 -1.46 0.88 -0.15", "C3 -2.01 1.72 0.89", "O4 0.64 0.84 1.30", "O5 0.00 -1.45 0.75", "C6 -2.05 -2.62 1.32", "Hf7 1.04 -0.24 -3.14", "O8 -0.54 -0.70 -1.66", "Hf9 -2.20 1.16 -2.35", "O10 -3.04 2.29 -3.79", "C -2.94 0.94 1.79", "H -2.43 0.13 2.30", "H -3.76 0.51 1.21", "H -3.37 1.61 2.54", "H -1.18 2.14 1.46", "H -2.54 2.53 0.40", "C 1.82 0.06 3.26", "C 0.50 0.53 2.68", "H 1.72 -0.13 4.33", "H 2.13 -0.86 2.77", "H 2.59 0.81 3.11", "H -0.26 -0.24 2.83", "H 0.16 1.44 3.20", "C -0.72 -2.67 0.59", "H -1.90 -2.30 2.36", "H -2.73 -1.91 0.85", "H -2.49 -3.61 1.34", "H -0.09 -3.46 1.00", "H -0.87 -2.91 -0.47", "C 3.56 0.70 -0.13", "C 2.36 1.42 -0.70", "O 1.29 0.49 -1.03", "H 3.98 0.00 -0.86", "H 4.32 1.44 0.14", "H 3.28 0.16 0.78", "H 1.97 2.15 0.01", "H 2.61 1.92 -1.64", "H -1.18 -1.43 -1.69", "O 0.15 -0.83 -4.81", "Hf -4.90 2.85 -3.24", "O 1.99 1.30 -4.07", "O -2.40 -0.29 -3.79", "O -0.36 1.45 -3.25", "O 3.05 -0.77 -3.03", "H -3.95 7.10 -0.42", "Hf -2.79 3.48 -5.53", "H -1.82 4.52 0.99", "O -1.49 3.18 -1.66", "O -3.96 2.20 -1.40", "O -3.44 -0.66 -1.69", "O -2.44 5.02 0.46", "O 1.37 -2.59 -3.44", "H -4.53 1.61 -0.89", "O -1.09 -4.09 -2.63", "H -4.03 -0.70 -0.93", "H -0.63 3.14 -2.08", "O -4.78 3.65 -5.18", "O -2.54 1.61 -6.30", "O -3.54 4.77 -2.97", "O -1.04 3.91 -4.72", "O -3.85 6.53 -1.18"]}, "run_times": ["the ground state of a slab in VASP, in PBEsol and then r²SCAN and then HSE06, with its answer to a field (138 atoms): 3,029 s on 16 vCPUs (AMD EPYC).", "a core hole of a slab in VASP, in PBEsol and then r²SCAN and then HSE06, 10 runs (138 atoms): 1,433 to 2,457 s each on 16 vCPUs (AMD EPYC, Intel Xeon)."]}